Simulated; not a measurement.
{"formula": "Fe2RhI8", "space_group": "Cm", "property": "orbital make-up of the electronic states", "method": {"name": "r²SCAN+U+rVV10 (U = 2.5 eV on Fe), with Löwdin's projections of the states", "program": "our DFT code", "known_error": "In our tests on eleven compounds of Cr to Ni, VASP's U, which acts on other orbitals than our DFT code's, gave the d states 1 to 9 points more of the valence edge, in one made the lowest empty state another band's, and moved the d states' centre up by up to 0.4 eV and the anion's p down by up to 0.6 in the five where those were compared, while another choice of orbitals often changes a share by 10 to 60% of itself."}, "notes": ["Our DFT code projects the states on free atoms' orbitals, made orthogonal by Löwdin's method, and our own script averages over energy, so counts and shares are approximate.", "A shell's centre is the mean energy of the middle 80% of its filled states, over all its element's atoms, and its marks are the means around their 10% and 90% points. Its count includes its share of the bonds, so a formally empty shell has one too.", "Energies are from the valence-band top, and states are counted down to −12 eV, or −17 for I 5p. A shell may have gaps between its marks, so its centre is a mean and needn't be a level. Weight in a distant band can pull a mark far out, and the centre too.", "The U lowers the filled states of the shell that it acts on and raises the empty ones, so these figures depend on its size.", "The shares of the highest filled and the lowest empty state are means over any states that are degenerate with them. Those within 0.3 eV can differ, since a flatter band nearby can outweigh that state.", "The rest of the states lies in shells that aren't named, such as most elements' outer s, or in no orbital, as between the atoms. Most metals' empty p shells aren't projected on, so their neighbours' counts and shares take in part of that weight.", "These states are calculated without spin–orbit coupling, which would split I 5p.", "The remaining notes are on the crystal's structure and ground state.", "In our tests on five chlorides and bromides, the gap in r²SCAN with a U was up to 1.5 eV too narrow.", "With spin–orbit coupling a gap in r²SCAN+U+rVV10 is usually too narrow, so it needn't be nearer the real one than the gap without.", "r²SCAN+U+rVV10 can choose the wrong magnetic order, or give one to a crystal that really has none.", "With a U, an order of the d orbitals can distort a crystal far more than it really does."], "caution": "The crystal's structure or ground state is in some doubt; see the notes after the results.", "structure": {"cell": {"a": 14.37, "b": 8.217, "c": 6.769, "beta": 90.16}, "sites": [["Fe", "2a", 0, 0, 0], ["Fe", "2a", 0.327, 0, 0.8354], ["Rh", "2a", 0.1576, 0, 0.415], ["I", "2a", 0.3214, 0, 0.2244], ["I", "2a", 0.4995, 0, 0.7421], ["I", "2a", 0.8302, 0, 0.0853], ["I", "2a", 0.9947, 0, 0.6161], ["I", "4b", 0.0874, 0.2353, 0.1767], ["I", "4b", 0.2297, 0.2314, 0.6487]], "relaxed_in": "r²SCAN+U+rVV10 (U = 2.5 eV on Fe)", "starting_structure": "a calculated one from the Alexandria database"}, "values": {"filled_shells": {"Fe 3d": {"electrons_per_atom": 6.2, "centre_eV": -4.9, "lower_mark_eV": -6.7, "upper_mark_eV": -1.2}, "Rh 4d": {"electrons_per_atom": 8.1, "centre_eV": -2.22, "lower_mark_eV": -3.9, "upper_mark_eV": -0.6}, "I 5p": {"electrons_per_atom": 5.3, "centre_eV": -2.11, "lower_mark_eV": -4.2, "upper_mark_eV": -0.5}}, "shares_within_0.3_eV_of_the_valence_band_top_percent": {"I 5p": 82, "Rh 4d": 11, "Fe 3d": 6, "the rest": 1}, "shares_within_0.3_eV_of_the_conduction_band_bottom_percent": {"Fe 3d": 60, "I 5p": 31, "Rh 4d": 6, "the rest": 3}, "shares_of_the_highest_filled_state_percent": {"I 5p": 87, "Rh 4d": 8, "Fe 3d": 4, "the rest": 1}, "shares_of_the_lowest_empty_state_percent": {"Fe 3d": 59, "I 5p": 32, "Rh 4d": 5, "the rest": 4}}, "ground_state": {"method": "r²SCAN+U+rVV10", "program": "our DFT code", "energy_above_hull_meV_per_atom": 102, "magnetic_order": "antiferromagnetic"}, "notes_on_the_results": {"notes": ["The remaining notes are on the crystal's structure and ground state.", "The crystal's relaxation began in space group C2/m with 11 atoms in the primitive cell, and didn't keep that symmetry.", "The electrons with a U may settle in several states, and this is the lowest that a search found in this cell.", "The ground state's band edges weren't searched for again with spin–orbit coupling, so its gap with that may be too wide."]}, "run_times": {"this_property": ["Our DFT code, r²SCAN+U+rVV10 single point with density of states (22 atoms, 60 k-points, 224-point k-mesh for the density of states, spin-polarised): 11 min on 16 vCPUs (Intel Xeon)."]}}